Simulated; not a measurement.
{"formula": "Ti2PdAs2", "space_group": "P6_3/mmc", "property": "optical response and colour of a metal", "method": {"name": "r²SCAN", "program": "dft", "known_error": "In our tests on 21 metals, its reflectance near 633 nm missed the measured one by 4 percentage points in the median, but by 19 to 28 in copper, TiN and AuAl₂, and in an earlier test by 38 in VN."}, "notes": ["The spectrum is that of independent particles, without local fields or spin–orbit coupling. The free electrons' damping isn't calculated, but taken as 0.1 eV. The transitions between bands are smeared by 0.1 eV, and their lifetimes, which would smooth peaks and dips, are left out.", "A reflectance is a flat surface's at normal incidence, and the colour is that of its mirror reflection in daylight. They and ε are means over polarisations. The film is free-standing and has that mean ε, and the sunlight is AM1.5G. The sphere is far smaller than the wavelength, and a value for a range is a mean over photon energy. The dip is the lowest clear local minimum from 390 to 750 nm, and its place is only rough.", "The lowest plasmon is taken as the first energy at which ε₁ rises through zero with an ε₂ under 2, or under 5 if that zero is sharp. The strongest peak of energy loss can lie far higher. Over 8 eV ε₁ often grazes zero, so the plasmon can be many eV wide, and another zero could have counted. Its energy hasn't been tested against measurement."], "values": {"unscreened_plasma_energy_of_free_electrons_eV": 1.78, "least_unscreened_plasma_energy_over_polarisations_eV": 1.68, "polarisation_of_plasmon_and_onset": "along c", "lowest_plasmon_eV": 18.15, "interband_onset_eV": null, "reflectance_percent": {"450 nm": 42, "550 nm": 50, "633 nm": 50, "650 nm": 50}, "permittivity_at_633_nm": {"ε1": 3.4, "ε2": 18}, "dip_in_reflectance": {"wavelength_nm": 410, "reflectance_percent": 40}, "interband_ε2": {"0.5 eV": 71, "0.75 eV": 48, "1 eV": 38, "1.25 eV": 28, "1.5 eV": 21, "2 eV": 18, "3 eV": 11, "5 eV": 8.7}, "colour_CIELAB": {"L*": 76, "a*": -3, "b*": 7, "C*": 8}, "sunlight_absorbed_by_an_opaque_piece_percent": 46, "daylight_through_a_10_nm_film_percent": 25, "width_of_hyperbolic_range_eV": 0.0, "absorption_of_a_small_sphere_in_water_um2_per_um3": {"400 to 700 nm": 16, "700 to 1350 nm": 5.8}, "mean_interband_ε2_from_800_to_2500_nm": 38}, "structure": {"cell": {"a": 4.026, "c": 12.008}, "sites": [["Ti", "4f", "1/3", "2/3", 0.6045], ["Pd", "2b", 0, 0, 0.25], ["As", "2a", 0, 0, 0], ["As", "2c", "1/3", "2/3", 0.25]], "relaxed_in": "r²SCAN", "starting_structure": "a guess, made by putting other elements into a known structure and scaling its cell"}, "ground_state": {"method": "r²SCAN", "program": "dft", "energy_above_hull_meV_per_atom": 203, "magnetic_order": "none"}, "notes_on_the_results": {"notes": ["The free electrons' plasma energy is 1.78 eV (1.7 across c and 2.0 along c). The plasmon is given for light polarised along c, where the crystal conducts best. That polarisation's ε₁ first rises through zero at 0.11 eV, but with an ε₂ of 306 that is too damped to count as a plasmon. The lowest zero that is sharp, or has little loss, is the plasmon at 18.15 eV.", "For light polarised along c, the ε₂ of the transitions between bands is already over 1 at 0.3 eV, the lowest energy that is looked at, so no onset is given. A clear window, in which it stays under 1 just above the plasmon, is looked for only where the plasmon lies under 5 eV.", "At 633 nm, by axis, ε is 5.4 + 21i across c and −0.68 + 13i along c. Depending on the polarisation, it reflects 51% across c and 48% along c, a contrast of 4 points by the unrounded values.", "The absorption of a small sphere of it in water has no strong, clear peak between 0.5 and 5 eV, but rises to 51 μm² per μm³ by 5 eV. The sphere's plasmon needs ε₁ near −3.5 and a small ε₂.", "From 0.49 eV to 2.00 eV, ε₁ is negative for one polarisation and positive for another, and that is the widest of several such stretches. But to count as hyperbolic it has to be larger in size than ε₂ in both, and no such range is 0.05 eV wide. Within that stretch it comes nearest at 0.80 eV, where ε is 8.8 + 44i across c and −11 + 50i along c."]}, "run_times": {"this_property": ["r²SCAN single point with independent-particle optics (10 atoms, 484 k-points, 154 bands, k·p interpolation between the k-points): 66 s on 4 vCPUs (AMD EPYC)."]}}